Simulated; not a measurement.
{"formula": "Pd3PtSi4", "space_group": "Pm", "property": "electric field gradients and quadrupole couplings", "method": {"name": "r²SCAN", "program": "our DFT code", "known_error": "These runs use's own PAW data, which differ from the ground state's."}, "notes": ["The gradients are for atoms at rest. Vzz is the tensor's principal value of largest size. A coupling is the size of eQVzz/h, for the isotope's tabulated quadrupole moment Q (Stone, IAEA, INDC(NDS)-0833, 2021). A site's number counts its element's sites in the structure's order.", "Spin–orbit coupling is left out, which can move the gradients at and beside Pt. In our tests it moved some heavy elements' by next to nothing, and Bi's in Bi₂Se₃ by over half.", "We haven't compared a gradient at Pt with measurement, so the known error doesn't cover it."], "values": {"sites": {"Pd1": {"Vzz_1e21_V_per_m2": 3.41, "asymmetry": 0.23, "isotope": "105Pd", "quadrupole_coupling_size_MHz": 54.5, "highest_NQR_line_MHz": 16.2}, "Pd2": {"Vzz_1e21_V_per_m2": 3.38, "asymmetry": 0.51, "isotope": "105Pd", "quadrupole_coupling_size_MHz": 53.9, "highest_NQR_line_MHz": 15.5}, "Pd3": {"Vzz_1e21_V_per_m2": 2.12, "asymmetry": 0.25, "isotope": "105Pd", "quadrupole_coupling_size_MHz": 33.8, "highest_NQR_line_MHz": 10.0}, "Pt": {"Vzz_1e21_V_per_m2": 6.85, "asymmetry": 0.31, "Vzz_axis": "along b"}, "Si1": {"Vzz_1e21_V_per_m2": -2.59, "asymmetry": 0.58}, "Si2": {"Vzz_1e21_V_per_m2": -2.24, "asymmetry": 0.4}, "Si3": {"Vzz_1e21_V_per_m2": -2.87, "asymmetry": 0.47}, "Si4": {"Vzz_1e21_V_per_m2": -2.54, "asymmetry": 0.48}}}, "structure": {"cell": {"a": 5.577, "b": 3.506, "c": 6.076, "beta": 90.03}, "sites": [["Pd", "1a", 0, 0, 0], ["Pd", "1a", 0.4991, 0, 0.8883], ["Pd", "1b", 0.0018, 0.5, 0.3818], ["Pt", "1b", 0.5015, 0.5, 0.5015], ["Si", "1a", 0.3253, 0, 0.2703], ["Si", "1a", 0.8201, 0, 0.6168], ["Si", "1b", 0.1769, 0.5, 0.7669], ["Si", "1b", 0.6782, 0.5, 0.1178]], "relaxed_in": "r²SCAN", "starting_structure": "a guess, made by putting other elements into another crystal's structure, and relaxing or resizing it with learned potentials"}, "ground_state": {"method": "r²SCAN", "program": "our DFT code", "energy_above_hull_meV_per_atom": 2, "magnetic_order": "none"}, "notes_on_the_results": {"notes": ["By Löwdin's projections in our DFT code, Pt's d orbitals hold 8.94 electrons, and dxy + dx²−y² − (dxz + dyz)/2 − dz² is −0.04, with z along the axis of Vzz. These counts move charge from anions to cations, so they compare only between sites with like neighbours, and to about 0.03 electron. A positive imbalance makes Vzz more positive, but uneven p orbitals, which aren't counted, often outweigh it.", "The gradient at Pd1, Pd2, Pd3 and Pt is what is left of large parts that cancel. In our repeats of gradients over 0.3 × 10²¹ V/m² that passed our other checks, our DFT code's and VASP's sizes differed by over a quarter at 3 of 36 sites of Pd.", "At Pd1, Pd2, Pd3, Si1, Si2, Si3 and Si4, a coarser mesh of k-points may change the gradient by up to a quarter, or by 0.04 × 10²¹ V/m² where it is small."]}, "run_times": {"this_property": ["Our DFT code, r²SCAN single point with electric field gradients (8 atoms, 3,300 k-points): 1.7 min on 16 vCPUs (Intel Xeon).", "Our DFT code, r²SCAN single point with electric field gradients on a coarser k-mesh as a check (8 atoms, 1,568 k-points): 66 s on 4 vCPUs (Intel Xeon).", "Our DFT code, r²SCAN single point (8 atoms, 672 k-points): 19 s on 16 vCPUs (AMD EPYC).", "Together these used 37 vCPU-minutes."]}}